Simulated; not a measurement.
{"formula": "LaIrGe2", "space_group": "Cmcm", "property": "orbital make-up of the electronic states", "method": {"name": "r²SCAN, with Löwdin's projections of the states", "program": "our DFT code", "known_error": "In our tests on 61 crystals, our DFT code and VASP agreed within 0.05 eV on a centre and 1 point on a share nine times in ten, but another choice of orbitals often changes a share by 10 to 60% of itself, and typically moves a centre by 0.1 eV, or by 0.3 for an early metal's d and 0.7 for a metal's p."}, "notes": ["Our DFT code projects the states on free atoms' orbitals, made orthogonal by Löwdin's method, and our own script averages over energy, so counts and shares are approximate.", "A shell's centre is the mean energy of the middle 80% of its filled states, over all its element's atoms, and its marks are the means around their 10% and 90% points. Its count includes its share of the bonds, so a formally empty shell has one too.", "Energies are from the Fermi level, and states are counted down to −12 eV, or −17 for La 5d, Ge 4s and Ge 4p. A shell may have gaps between its marks, so its centre is a mean and needn't be a level. Weight in a distant band can pull a mark far out, and the centre too.", "Densities of states are of both spins, and are converged to about 5%, except beside narrow peaks and in dips. Those at the Fermi level are averaged over about 0.1 eV, so beside a steep edge they take in its tail.", "The rest of the states lies in shells that aren't named, such as most elements' outer s, or in no orbital, as between the atoms. Most metals' empty p shells aren't projected on, so their neighbours' counts and shares take in part of that weight.", "The d shell of La is wide enough to take in part of the neighbours' states, so its weight in the filled states and at the Fermi level can be too high.", "The f shell of La is empty in the free atom, so its count is mixed in from other states, and its weight in the filled states and at the Fermi level depends much on the projection.", "These states are calculated without spin–orbit coupling, which would split Ir 5d."], "caution": "The crystal's structure or ground state is in some doubt; see the notes after the results.", "values": {"filled_shells": {"La 5d": {"electrons_per_atom": 2.1, "centre_eV": -2.61, "lower_mark_eV": -8.4, "upper_mark_eV": -0.4}, "La 4f": {"electrons_per_atom": 0.2, "centre_eV": -1.81, "lower_mark_eV": -5.4, "upper_mark_eV": -0.2}, "Ir 5d": {"electrons_per_atom": 8.1, "centre_eV": -2.94, "lower_mark_eV": -5.2, "upper_mark_eV": -1.1}, "Ge 4s": {"electrons_per_atom": 1.4, "centre_eV": -8.96, "lower_mark_eV": -10.7, "upper_mark_eV": -4.0}, "Ge 4p": {"electrons_per_atom": 2.7, "centre_eV": -3.29, "lower_mark_eV": -6.9, "upper_mark_eV": -0.7}}, "states_at_the_fermi_level_per_eV_per_atom": 0.45, "mean_states_per_eV_per_atom_in_ranges_from_the_fermi_level": {"−1.5 to 0 eV": 0.63, "−0.3 to 0 eV": 0.48, "0 to 0.3 eV": 0.46, "0 to 1.5 eV": 0.36}, "shares_at_the_fermi_level_percent": {"Ge 4p": 32, "La 5d": 29, "Ir 5d": 23, "Ge 4s": 5, "La 4f": 5, "the rest": 6}, "states_at_the_fermi_level_per_eV_per_atom_of_its_element": {"La 5d": 0.53, "La 4f": 0.082, "Ir 5d": 0.42, "Ge 4s": 0.042, "Ge 4p": 0.29}}, "structure": {"cell": {"a": 4.401, "b": 17.304, "c": 4.382}, "sites": [["La", "4c", 0, 0.1093, 0.25], ["Ir", "4c", 0, 0.3202, 0.25], ["Ge", "4c", 0, 0.4594, 0.25], ["Ge", "4c", 0, 0.7499, 0.25]], "relaxed_in": "r²SCAN", "starting_structure": "a calculated one from the Open Quantum Materials Database"}, "ground_state": {"method": "r²SCAN", "program": "our DFT code", "energy_above_hull_meV_per_atom": 0, "magnetic_order": "none"}, "notes_on_the_results": {"notes": ["Within 1.5 eV of the Fermi level the density of states, per eV and atom and averaged over about 0.1 eV, is highest (0.80) at −1.35 eV. Within 1.5 eV of the Fermi level it is lowest (0.29) at +1.05 eV.", "The remaining notes are on the crystal's structure and ground state.", "Learned potentials relaxed some other structures of this formula and put them higher, and DFT didn't calculate them, so one may still be lower."]}, "run_times": {"this_property": ["Our DFT code, r²SCAN single point with density of states (8 atoms, 8×8×8 k-mesh, 3,840-point k-mesh for the density of states): 32 s on 16 vCPUs (AMD EPYC)."]}}